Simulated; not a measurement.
{"formula": "C12H14O16Zn3", "space_group": "P-1", "property": "electric field gradients and quadrupole couplings", "method": {"name": "r²SCAN+rVV10", "program": "dft", "known_error": "In our tests on 74 crystals, 83 quadrupole couplings of various elements lay typically 10% from the measured ones, and within 25% four times in five, though small ones can be far off."}, "notes": ["The gradients are for atoms at rest. Vzz is the tensor's principal value of largest size. A coupling is the size of eQVzz/h, for the isotope's tabulated quadrupole moment Q (Stone, IAEA, INDC(NDS)-0833, 2021). A site's number counts its element's sites in the structure's order.", "Our tests had no ²H. Where water or a CH₃, NH₃ or NH₄ group turns, a measured coupling is an average, and can be far smaller.", "The remaining notes are on the crystal's structure and ground state.", "The gap in r²SCAN+rVV10 is typically 20 to 30% too narrow, by our tests."], "caution": "Some of these results are doubtful; see the notes after them.", "structure": {"cell": {"a": 6.369, "b": 6.989, "c": 9.673, "alpha": 84.36, "beta": 77.54, "gamma": 79.83}, "sites": [["Zn", "1a", 0, 0, 0], ["Zn", "2i", 0.4464, 0.7684, 0.3392], ["H", "2i", 0.0639, 0.4574, 0.7357], ["H", "2i", 0.1169, 0.408, 0.3618], ["H", "2i", 0.2093, 0.5092, 0.056], ["H", "2i", 0.2124, 0.7672, 0.8141], ["H", "2i", 0.2748, 0.0504, 0.6134], ["H", "2i", 0.3338, 0.1841, 0.4793], ["H", "2i", 0.4071, 0.3389, 0.1186], ["C", "2i", 0.0076, 0.6058, 0.6964], ["C", "2i", 0.0832, 0.2657, 0.1785], ["C", "2i", 0.1734, 0.0573, 0.2294], ["C", "2i", 0.1972, 0.6792, 0.5956], ["C", "2i", 0.2617, 0.353, 0.073], ["C", "2i", 0.3304, 0.2684, 0.9289], ["O", "2i", 0.0898, 0.7441, 0.8939], ["O", "2i", 0.133, 0.9148, 0.177], ["O", "2i", 0.2516, 0.6178, 0.4719], ["O", "2i", 0.2839, 0.1089, 0.9049], ["O", "2i", 0.2951, 0.7971, 0.6381], ["O", "2i", 0.2917, 0.0408, 0.3215], ["O", "2i", 0.3022, 0.1833, 0.5825], ["O", "2i", 0.4416, 0.3691, 0.8333]], "relaxed_in": "r²SCAN+rVV10", "starting_structure": "a measured one from the Crystallography Open Database"}, "values": {"sites": {"Zn1": {"Vzz_1e21_V_per_m2": -3.66, "asymmetry": 0.64, "Vzz_axis": "at 33° to its shortest bond (to O)", "isotope": "67Zn", "quadrupole_coupling_size_MHz": 10.8, "highest_NQR_line_MHz": 3.03}, "Zn2": {"Vzz_1e21_V_per_m2": 3.21, "asymmetry": 0.81, "Vzz_axis": "at 82° to its shortest bond (to O)", "isotope": "67Zn", "quadrupole_coupling_size_MHz": 9.47, "highest_NQR_line_MHz": 2.58}, "H1": {"Vzz_1e21_V_per_m2": 2.69, "asymmetry": 0.05, "isotope": "2H", "quadrupole_coupling_size_MHz": 0.186, "highest_NQR_line_MHz": 0.142}, "H2": {"Vzz_1e21_V_per_m2": 2.71, "asymmetry": 0.05, "isotope": "2H", "quadrupole_coupling_size_MHz": 0.187, "highest_NQR_line_MHz": 0.143}, "H3": {"Vzz_1e21_V_per_m2": 2.67, "asymmetry": 0.07, "isotope": "2H", "quadrupole_coupling_size_MHz": 0.185, "highest_NQR_line_MHz": 0.142}, "H4": {"Vzz_1e21_V_per_m2": 2.86, "asymmetry": 0.17, "isotope": "2H", "quadrupole_coupling_size_MHz": 0.197, "highest_NQR_line_MHz": 0.156}, "H5": {"Vzz_1e21_V_per_m2": 3.41, "asymmetry": 0.12, "isotope": "2H", "quadrupole_coupling_size_MHz": 0.236, "highest_NQR_line_MHz": 0.184}, "H6": {"Vzz_1e21_V_per_m2": 3.79, "asymmetry": 0.1, "isotope": "2H", "quadrupole_coupling_size_MHz": 0.262, "highest_NQR_line_MHz": 0.203}, "H7": {"Vzz_1e21_V_per_m2": 2.7, "asymmetry": 0.06, "isotope": "2H", "quadrupole_coupling_size_MHz": 0.187, "highest_NQR_line_MHz": 0.143}, "C1": {"Vzz_1e21_V_per_m2": 1.22, "asymmetry": 0.93}, "C2": {"Vzz_1e21_V_per_m2": 3.65, "asymmetry": 0.13}, "C3": {"Vzz_1e21_V_per_m2": 3.98, "asymmetry": 0.43}, "C4": {"Vzz_1e21_V_per_m2": 4.17, "asymmetry": 0.42}, "C5": {"Vzz_1e21_V_per_m2": 1.24, "asymmetry": 0.69}, "C6": {"Vzz_1e21_V_per_m2": 4.0, "asymmetry": 0.4}, "O1": {"Vzz_1e21_V_per_m2": -14.2, "asymmetry": 0.98, "isotope": "17O", "quadrupole_coupling_size_MHz": 8.8, "highest_NQR_line_MHz": 2.34}, "O2": {"Vzz_1e21_V_per_m2": -10.8, "asymmetry": 0.64, "isotope": "17O", "quadrupole_coupling_size_MHz": 6.71, "highest_NQR_line_MHz": 1.88}, "O3": {"Vzz_1e21_V_per_m2": -10.5, "asymmetry": 0.93, "isotope": "17O", "quadrupole_coupling_size_MHz": 6.5, "highest_NQR_line_MHz": 1.74}, "O4": {"Vzz_1e21_V_per_m2": -12.3, "asymmetry": 0.63, "isotope": "17O", "quadrupole_coupling_size_MHz": 7.62, "highest_NQR_line_MHz": 2.14}, "O5": {"Vzz_1e21_V_per_m2": -12.5, "asymmetry": 0.54, "isotope": "17O", "quadrupole_coupling_size_MHz": 7.77, "highest_NQR_line_MHz": 2.22}, "O6": {"Vzz_1e21_V_per_m2": 10.1, "asymmetry": 0.86, "isotope": "17O", "quadrupole_coupling_size_MHz": 6.24, "highest_NQR_line_MHz": 1.69}, "O7": {"Vzz_1e21_V_per_m2": -13.0, "asymmetry": 0.7, "isotope": "17O", "quadrupole_coupling_size_MHz": 8.07, "highest_NQR_line_MHz": 2.24}, "O8": {"Vzz_1e21_V_per_m2": 10.3, "asymmetry": 0.86, "isotope": "17O", "quadrupole_coupling_size_MHz": 6.36, "highest_NQR_line_MHz": 1.72}}}, "ground_state": {"method": "r²SCAN+rVV10", "program": "dft", "energy_above_hull_meV_per_atom": 123, "magnetic_order": "none"}, "notes_on_the_results": {"notes": ["Where the asymmetry is near 1, Vzz's sign and axis say little.", "The remaining notes are on the crystal's structure and ground state.", "Its volume ends 6% smaller than in the measured structure from which it began. The calculation leaves out thermal and zero-point expansion."]}, "run_times": {"this_property": ["r²SCAN+rVV10 single point with electric field gradients (45 atoms, 108 k-points): 22 s on 16 vCPUs (AMD EPYC)."]}}